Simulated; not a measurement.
{"formula": "Cu2MgO4", "space_group": "I4_1/a", "property": "spin–orbit splittings at the band edges", "method": {"name": "r²SCAN with spin–orbit coupling", "program": "dft", "known_error": "In our tests on 11 semiconductors with no atom heavier than tellurium, r²SCAN's split-off energies were typically 5% under the measured ones (in Carrier and Wei, arXiv:cond-mat/0403409), while its gaps are usually too narrow, and its spin splittings have had only one test against measurement (Sakano et al., arXiv:1205.3005)."}, "notes": ["The bands, and so the gap, were made self-consistent with spin–orbit coupling, with no atom moved.", "The crystal has an inversion, which with time reversal keeps every level twofold, so no band's spins are split.", "Coordinates of k are in the reciprocal axes of the conventional cell.", "The remaining notes are on the crystal's structure and ground state.", "In our tests on oxides and fluorides of Cu or Ag that is beyond divalent, the gap in r²SCAN was typically 45 to 65% narrower than HSE06's, which may itself be too wide."], "caution": "The crystal's structure or ground state is in some doubt; see the notes after the results.", "values": {"r²SCAN_gap_without_the_coupling_eV": 0.92, "r²SCAN_gap_with_the_coupling_eV": 0.92, "valence_top_at": "near k = (0.16, 0.49, 0)", "conduction_bottom_at": "Γ", "valence_spin_splitting_meV": 0, "valence_spin_splitting_coefficient_α_eV_Å": 0, "conduction_spin_splitting_meV": 0, "conduction_spin_splitting_coefficient_α_eV_Å": 0}, "structure": {"origin_choice": 2, "cell": {"a": 5.369, "c": 9.312}, "sites": [["Cu", "8c", 0, 0, 0], ["Mg", "4b", 0, 0.25, 0.625], ["O", "16f", 0.1568, 0.0468, 0.8272]], "relaxed_in": "r²SCAN", "starting_structure": "a calculated one from the Materials Project"}, "ground_state": {"method": "r²SCAN", "program": "dft", "energy_above_hull_meV_per_atom": 11, "magnetic_order": "none"}, "notes_on_the_results": {"notes": ["Without the coupling, neither edge is a threefold level that lies clear of the other bands, so no split-off energy is given.", "The remaining notes are on the crystal's structure and ground state.", "The crystal's relaxation moved far from the starting structure."]}, "run_times": {"this_property": ["r²SCAN+SOC single point with band energies (14 atoms, 5×5×5 k-mesh, with a search for the band edges): 92 s on 16 vCPUs (AMD EPYC)."]}}